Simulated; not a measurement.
{"formula": "Bi2MgSe4", "space_group": "R-3m", "property": "point defect", "of": {"defect": "N on Se's site", "site": ["Se", "6c", 0, 0, 0.1296]}, "method": {"name": "r²SCAN+rVV10 supercell at one k-point, searched from several starting structures in PBEsol, corrected for its size, and set against HSE06's band edges", "program": "VASP 6.6.1, with our DFT code for the band edges and the permittivity, and pydefect 0.10.1 for the correction", "known_error": "Twenty-four acceptors' levels were 0.26 eV from measured ones on average, and mostly too deep; formation energies were 0.5 eV off for Schottky and Frenkel pairs, nearly all in halides, and a like calculation of neutral oxygen vacancies was 0.8 eV off."}, "notes": ["N₂ is taken as no richer than at 1000 K and 1 bar, and all else is at 0 K.", "Only the nearest neighbours are listed, so longer bonds may be left out.", "The remaining notes are on the crystal's structure and ground state.", "The ground state's two gaps alone don't show whether spin–orbit coupling has inverted the bands.", "Without spin–orbit coupling, the gap in r²SCAN+rVV10 of a compound of Pb, Bi or Po can be far wider than the real one, as it is in PbTe and Bi₂Te₃.", "With spin–orbit coupling a gap in r²SCAN+rVV10 is usually too narrow, unless the bands are inverted, so it needn't be nearer the real one than the gap without."], "caution": "Some of these results are doubtful; see the notes after them.", "values": {"host_band_gap_eV": 1.2, "stable_charges": [0, -1], "transition_levels": [{"charges": "0/-1", "above_valence_band_eV": 0.01, "below_conduction_band_eV": 1.19, "kind": "shallow acceptor"}], "formation_energy_with_fermi_level_at_valence_band_top_eV": {"0": 3.19, "-1": 3.19}, "formation_energy_with_fermi_level_in_mid_gap_eV": 2.6, "growth_for_these_energies": {"favours_the_defect": "most", "chemical_potentials_from_elements_at_0_K_eV": {"N": -1.03, "Se": -0.73}, "in_equilibrium_with": ["the phases into which the crystal would decompose, in its place", "elemental Bi", "N₂ gas at 1000 K and 1 bar", "solid Bi₂Se₃ from the Materials Project"]}}, "structure": {"cell": {"a": 4.072, "c": 39.001}, "sites": [["Mg", "3a", 0, 0, 0], ["Bi", "6c", 0, 0, 0.4226], ["Se", "6c", 0, 0, 0.1296], ["Se", "6c", 0, 0, 0.2958]], "relaxed_in": "r²SCAN+rVV10", "starting_structure": "a guess, made by putting other elements into a known structure and scaling its cell"}, "ground_state": {"method": "r²SCAN+rVV10", "program": "our DFT code", "energy_above_hull_meV_per_atom": 12, "magnetic_order": "none"}, "notes_on_the_results": {"notes": ["Charges from +1 to −1 were calculated, in a supercell of 49 atoms whose images lie 10.8 Å apart. There, at one mean-value k-point, away from Γ, VASP relaxed nine defect structures with PBEsol, and then, with r²SCAN+rVV10, the best at each charge that the defect held. A relaxation stops, often at its first step in the second functional, once it is predicted to gain under 4 meV more in the first or 8 meV in the second, and that gain is counted. One that runs out of steps may have up to 50 meV left. The size correction (after Kumagai and Oba) uses a static permittivity of 14 to 53 by axis. Of two sites it is on the one that is lowest at a charge of −1, by 0.40 eV in PBEsol. Its other charges were started only there, and on another site its levels may differ.", "Aligned by the mean electrostatic potential, HSE06's valence-band top lies 0.17 eV below r²SCAN+rVV10's, and its conduction-band bottom 0.02 eV above r²SCAN+rVV10's, whose gap is 1.01 eV with the supercell's settings. These values leave out spin–orbit coupling, which narrows the ground state's gap by 0.65 eV. Unless it is said below, a deep level stays put while those edges move, so its depth changes by that edge's shift.", "The level (0/−1) is shallow: no deeper state of its hole was found by a search that began in PBEsol, and a hydrogen-like model with a calculated band mass of 0.51 free-electron masses binds it by under 0.01 eV.", "At a charge of −1, it has 3 Bi at 2.23 Å, where Se had 3 Bi at 2.83 Å, and lies 0.7 Å off the site.", "These energies put the crystal 12 meV per atom above its competing phases of other formulas, which is within the functional's error, so it is taken as level with them, which narrows the chemical potentials' range or fixes them.", "With the Fermi level at the valence-band top, the formation energy is 3.81 eV at a charge of +1. By these runs that charge is never stable, and in a larger cell the defect may not keep it."]}, "run_times": {"this_property": ["Our DFT code, r²SCAN single point, 2 runs (7 atoms): 7 s (64 k-points) and 13 s (256 k-points) on 4 vCPUs (AMD EPYC).", "Our DFT code, r²SCAN single point with band energies, 2 runs (7 atoms, 64 k-points): 6 s (bands at 3 k-points) and 12 s (bands at 48 k-points) on 4 vCPUs (AMD EPYC).", "Our DFT code, HSE06 single point with band energies (7 atoms, 100 k-points, bands at 3 k-points): 56 s on 16 vCPUs (AMD EPYC).", "Our DFT code, r²SCAN single point with band energies (7 atoms, 98 k-points, bands at 4 k-points): 7 s on 4 vCPUs (AMD EPYC).", "Our DFT code, r²SCAN DFPT Γ-point phonons, permittivity and Born charges with their ground state (7 atoms, 128 k-points, 432-point k-mesh for the density and further k-points of its own for the field's response): 67 s on 16 vCPUs (AMD EPYC).", "pydefect, finite-size charge corrections, 10 runs: 2 to 3 s each on 4 vCPUs, summing to 23 s.", "Its runs, timed or not, include those on the perfect crystal, and any on an element, but not those behind its hull of competing phases."]}}